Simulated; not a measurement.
{"formula": "Y2ZrO5", "space_group": "Pnma", "property": "relaxed structure and formation energy", "method": {"name": "r²SCAN", "program": "dft", "known_error": "On oxides and halides in our tests, it missed measured formation enthalpies by 0.07 eV per atom and volumes by 1% on average. Its competing phases and elements may have used any of our builds. Put on one zero, their energies agreed within 0.13 meV per atom in nine of ten, but about one magnetic run in fifty ended in another state."}, "notes": ["A learned potential took the relaxation's first steps, and DFT finished it. No distortion of lower symmetry was looked for, except any that an order of spins or orbitals brings, so the crystal may be unstable against one.", "The hull is built from a list of measured and predicted phases of these elements, in the same method. Most of those were relaxed by a learned potential and then loosely by DFT, which in a few left the potential's cell as it was.", "In our tests the cohesive energies of 22 transition metals missed by 0.4 eV per atom on average, and a compound carries its elements' errors in proportion.", "A label such as O1 counts that element's sites, in the structure's order.", "The formation energy is relative to hcp Y (ferromagnetic in r²SCAN, unlike the real metal; the moments lower that metal by about 40 meV per Y atom), ω-Zr (lower in r²SCAN than its usual form) and O₂ molecules.", "The gap in r²SCAN is typically 20 to 30% too narrow, by our tests."], "structure": {"cell": {"a": 9.63, "b": 6.559, "c": 5.972}, "sites": [["Y", "8d", 0.1747, 0.0015, 0.0176], ["Zr", "4c", 0.0055, 0.25, 0.5611], ["O", "4c", 0.004, 0.25, 0.9421], ["O", "4c", 0.1843, 0.25, 0.3331], ["O", "4c", 0.2926, 0.25, 0.8117], ["O", "8d", 0.0949, 0.5283, 0.6538]], "relaxed_in": "r²SCAN", "before_relaxation": {"source": "a calculated one from the Alexandria database", "space_group": "Pnma", "cell": {"a": 9.734, "b": 6.619, "c": 6.038}, "sites": [["Y", "8d", 0.1752, 0.0012, 0.016], ["Zr", "4c", 0.0055, 0.25, 0.5624], ["O", "4c", 0.0039, 0.25, 0.942], ["O", "4c", 0.1844, 0.25, 0.3322], ["O", "4c", 0.2927, 0.25, 0.8104], ["O", "8d", 0.0959, 0.5284, 0.6531]]}}, "values": {"formation_energy_eV_per_atom": -3.82, "energy_above_hull_meV_per_atom": 30, "cohesive_energy_eV_per_atom": 7.34, "band_gap_eV": 3.7, "gap_is_direct": true, "least_direct_gap_eV": 3.7, "density_g_per_cm3": 6.15, "volume_Å3_per_atom": 11.79, "magnetic_order": "none", "dimensions_of_bonding": 3, "is_polar": false, "nearest_neighbours_Å": {"Zr–O": 2.09, "Y–O": 2.31}, "neighbours": {"Y": "8 O at 2.31 to 2.49 Å [1 more O at 3.26 Å]", "Zr": "7 O at 2.09 to 2.28 Å", "O1": "1 Zr at 2.28 Å and 4 Y (2 at 2.36 and 2 at 2.40 Å)", "O2": "1 Zr at 2.20 Å and 4 Y (2 at 2.40 and 2 at 2.49 Å)", "O3": "1 Zr at 2.19 Å and 4 Y (2 at 2.34 and 2 at 2.43 Å)", "O4": "2 Zr at 2.09 and 2.17 Å and 2 Y at 2.31 and 2.37 Å"}, "shortest_distances_of_other_pairs_Å": {"Y–Y": 3.26, "Zr–Zr": 3.36, "Y–Zr": 3.47}, "lowest_mixture_of_other_formulas": [{"formula": "Y4Zr3O12", "space_group": "P-1", "share_of_atoms": 0.792, "formation_energy_eV_per_atom": -3.844, "structure_is_from": "the Materials Project"}, {"formula": "Y2O3", "space_group": "Ia-3", "share_of_atoms": 0.208, "formation_energy_eV_per_atom": -3.871, "structure_is_from": "the Materials Project"}], "energy_above_that_mixture_meV_per_atom": 30}, "notes_on_the_results": {"notes": ["Through its 8 O, Y shares faces with 4 Y, edges with 1 Y and 4 Zr, and corners with 6 Y and 2 Zr. Through its 7 O, Zr shares edges with 8 Y and 2 Zr, and corners with 4 Y.", "Another structure of this formula, one built by analogy in space group Cmcm, lies 20 meV per atom above the crystal.", "No moments survive from a start with parallel spins.", "The band gap is direct, at Γ."]}, "run_times": {"relaxation_and_ground_state": ["The learned potential PET-MAD, first guess at the structure, which DFT may not use (32 atoms): 15 s on 4 vCPUs (Intel Xeon).", "r²SCAN single point (32 atoms, 24 k-points, spin-polarised): 28 s on 4 vCPUs (AMD EPYC).", "r²SCAN single point (32 atoms, 96 k-points): 12 s on 16 vCPUs (AMD EPYC).", "r²SCAN relaxation (32 atoms, 24 k-points, 5 steps): 12 s on 16 vCPUs (Intel Xeon).", "r²SCAN single point with band energies (32 atoms, 24 k-points, bands at 66 k-points): 17 s on 16 vCPUs (AMD EPYC).", "r²SCAN single point with band energies (32 atoms, 24 k-points, bands at 4 k-points): 12 s on 4 vCPUs (AMD EPYC).", "Together these used 15 vCPU-minutes."]}}